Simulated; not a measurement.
{"formula": "ZnBeTe2", "space_group": "P-4m2", "property": "effective masses", "method": {"name": "r²SCAN+rVV10 without spin–orbit coupling or phonons, as the bare bands' conductivity masses, averaged over each edge's carriers at 300 K", "program": "The DFT code and BoltzTraP2 26.3.1", "known_error": "In our tests against HSE06 with spin–orbit coupling, r²SCAN's mean masses were 8% off for the electrons of 12 semiconductors and 13% off for the holes of nine, which were mostly too light."}, "notes": ["A carrier's mass is the harmonic mean over directions.", "The distance to the next band is the least at one k-point, among the states within 0.1 eV of the edge.", "Spin–orbit coupling on its heavy atoms can change the masses markedly.", "Spin–orbit coupling splits a degenerate valence top, and can make the holes' density-of-states mass lighter.", "The remaining notes are on the crystal's structure and ground state.", "The gap in r²SCAN+rVV10 is typically 20 to 30% too narrow, by our tests.", "With spin–orbit coupling a gap in r²SCAN+rVV10 is usually too narrow, so it needn't be nearer the real one than the gap without."], "values": {"electron_mass_mₑ": 0.33, "electron_masses_by_direction_mₑ": {"in the ab plane": 0.41, "along c": 0.23}, "electron_density_of_states_mass_mₑ": 0.32, "effective_density_of_conduction_states_at_300_K_per_cm3": 4.5e+18, "conduction_bottom_at": "M", "distance_to_the_next_conduction_band_eV": 0.29, "hole_mass_mₑ": 0.41, "hole_masses_by_direction_mₑ": {"in the ab plane": 0.38, "along c": 0.48}, "hole_density_of_states_mass_mₑ": 0.92, "effective_density_of_valence_states_at_300_K_per_cm3": 2.2e+19, "valence_top_at": "Γ", "distance_to_the_next_valence_band_eV": 0.0}, "structure": {"cell": {"a": 4.132, "c": 5.899}, "sites": [["Zn", "1a", 0, 0, 0], ["Be", "1c", 0.5, 0.5, 0.5], ["Te", "2g", 0, 0.5, 0.2703]], "relaxed_in": "r²SCAN+rVV10", "starting_structure": "a calculated one, made by putting other elements into a structure from the Materials Project or the Crystallography Open Database and relaxing it with the learned potential PET-OMat"}, "ground_state": {"method": "r²SCAN+rVV10", "program": "dft", "energy_above_hull_meV_per_atom": 18, "magnetic_order": "none"}, "notes_on_the_results": {"notes": ["Two bands meet at the valence top."]}, "run_times": {"this_property": ["r²SCAN+rVV10 single point with band energies, 6 runs (4 atoms, 96 k-points): from 7 s (bands at 320 k-points) to 15 s (bands at 249 k-points) on 4 vCPUs (AMD EPYC), summing to 72 s.", "BoltzTraP2, band interpolation and Boltzmann transport (4 atoms, 6 bands, 767 irreducible k-points): 37 s on 4 vCPUs (AMD EPYC).", "Together these used 7.3 vCPU-minutes."]}}